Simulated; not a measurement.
{"formula": "La2Pt6ZnB", "space_group": "R-3m", "property": "Bader charges", "method": {"name": "r²SCAN, with Bader's analysis of the density", "program": "our DFT code", "known_error": "In our tests on over 100 crystals, our DFT code's and VASP's mean charges of an element differed by 0.01 e in the median, and by about 0.3 e at most, in perchlorates, where our DFT code's match a calculation with all the electrons."}, "notes": ["A Bader charge is not an oxidation state: in a salt it's usually smaller, and in an alloy it also counts how the atoms share the space.", "Our own script averages the atoms' charges, and gives any maximum of the density on a bond between two like atoms of a non-metal or metalloid to those atoms.", "Electrons between the atoms, as in an electride, count as an atom's unless the density has a maximum there.", "The values leave out spin–orbit coupling."], "structure": {"cell": {"a": 5.704, "c": 19.626}, "sites": [["La", "6c", 0, 0, 0.2852], ["Pt", "18h", 0.1602, 0.8398, 0.1037], ["Zn", "3a", 0, 0, 0], ["B", "3b", 0, 0, 0.5]], "relaxed_in": "r²SCAN", "starting_structure": "a calculated one from the Alexandria database"}, "values": {"mean_charges_e": {"La": 1.69, "Pt": -0.69, "Zn": 0.41, "B": 0.35}, "mean_basin_volumes_Å3": {"La": 20.2, "Pt": 21.1, "Zn": 12.2, "B": 5.4}}, "ground_state": {"method": "r²SCAN", "program": "our DFT code", "energy_above_hull_meV_per_atom": 14, "magnetic_order": "none"}, "run_times": {"this_property": ["Our DFT code, r²SCAN single point with Bader charges (10 atoms, 675 k-points): 36 s on 4 vCPUs (AMD EPYC)."]}}